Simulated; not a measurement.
{"formula": "Ca2PdGa2", "space_group": "C2/m", "property": "electric field gradients and quadrupole couplings", "method": {"name": "r²SCAN", "program": "our DFT code", "known_error": "In our tests on 74 crystals, 83 quadrupole couplings of various elements lay typically 10% from the measured ones, and within 25% four times in five, though small ones can be far off."}, "notes": ["The gradients are for atoms at rest. Vzz is the tensor's principal value of largest size. A coupling is the size of eQVzz/h, for the isotope's tabulated quadrupole moment Q (Stone, IAEA, INDC(NDS)-0833, 2021). A site's number counts its element's sites in the structure's order.", "The gradient at Pd is what is left of large parts that cancel. In our repeats of gradients over 0.3 × 10²¹ V/m² that passed our other checks, our DFT code's and VASP's sizes differed by over a quarter at 3 of 36 sites of Pd and 12 of 55 of Pt."], "caution": "Some of these results are doubtful; see the notes after them.", "structure": {"cell": {"a": 10.513, "b": 4.522, "c": 10.723, "beta": 117.32}, "sites": [["Ca", "4i", 0.0043, 0, 0.3305], ["Ca", "4i", 0.1937, 0, 0.1118], ["Pd", "4i", 0.2768, 0, 0.6473], ["Ga", "4i", 0.3461, 0, 0.4401], ["Ga", "4i", 0.4959, 0, 0.1165]], "relaxed_in": "r²SCAN", "starting_structure": "a calculated one from the Alexandria database"}, "values": {"sites": {"Ca1": {"Vzz_1e21_V_per_m2": -0.84, "asymmetry": 0.99, "isotope": "43Ca", "quadrupole_coupling_size_MHz": 0.829, "highest_NQR_line_MHz": 0.159}, "Ca2": {"Vzz_1e21_V_per_m2": 0.79, "asymmetry": 0.41, "isotope": "43Ca", "quadrupole_coupling_size_MHz": 0.782, "highest_NQR_line_MHz": 0.165}, "Pd": {"Vzz_1e21_V_per_m2": 5.63, "asymmetry": 0.19, "isotope": "105Pd", "quadrupole_coupling_size_MHz": 89.8, "highest_NQR_line_MHz": 26.8}, "Ga1": {"Vzz_1e21_V_per_m2": -5.64, "asymmetry": 0.42, "Vzz_axis": "along b", "isotope": "69Ga", "quadrupole_coupling_size_MHz": 23.3, "highest_NQR_line_MHz": 12.0}, "Ga2": {"Vzz_1e21_V_per_m2": -3.2, "asymmetry": 0.57, "Vzz_axis": "at 26° to its shortest bond (to Ga)", "isotope": "69Ga", "quadrupole_coupling_size_MHz": 13.2, "highest_NQR_line_MHz": 6.98}}}, "ground_state": {"method": "r²SCAN", "program": "our DFT code", "energy_above_hull_meV_per_atom": 37, "magnetic_order": "none"}, "notes_on_the_results": {"notes": ["By Löwdin's projections, Ga1's p orbital along the axis of Vzz holds 0.85 electrons, and the two across it 0.74 each on average; Ga2's p orbital along the axis of Vzz holds 0.84 electrons, and the two across it 0.89 each on average. These counts move charge from anions to cations, so they compare only between sites with like neighbours, and to about 0.03 electron. In our tests an imbalance of under 0.2 electron followed the gradient poorly.", "At Ca1, Ca2 and Pd, a coarser mesh of k-points may change the gradient by up to a quarter, or by 0.04 × 10²¹ V/m² where it is small.", "Where the asymmetry is near 1, Vzz's sign and axis say little."]}, "run_times": {"this_property": ["Our DFT code, r²SCAN single point with electric field gradients, 2 runs (10 atoms): 24 s (960 k-points) and 47 s (1,920 k-points) on 16 vCPUs (AMD EPYC).", "Our DFT code, r²SCAN single point (10 atoms, 450 k-points): 19 s on 16 vCPUs (AMD EPYC).", "Together these used 24 vCPU-minutes."]}}